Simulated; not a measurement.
{"formula": "SrPtWO6", "space_group": "P312", "property": "large polarons", "method": {"name": "r²SCAN, by Fröhlich's model and Feynman's solution of it, from the band masses, the Born charges and the vibrations at Γ", "program": "dft", "known_error": "In our tests on six simple semiconductors and halides, the electrons' coupling lay within 20% of the value that follows from measurements in five (listed by Devreese, arXiv:cond-mat/0004497) and was half of it in CuCl (whose measured phonon we took from memory), and holes, edges of d or f bands and compounds of Pb, Bi or Po weren't tested."}, "notes": ["Spin–orbit coupling is left out. Where an edge is made of the levels of Pt or W, other than s levels, it can change that carrier's mass severalfold, and the other values change with the mass.", "Masses are in electron masses, at the polar phonons' energy from each band edge, and α is the Fröhlich coupling. The model leaves out short-range forces, which can trap a carrier whatever its α.", "Here k is in the reciprocal vectors of the cell that is given.", "The remaining notes are on the crystal's structure and ground state.", "In our tests on compounds of Rh, Ir, Pd, Pt or Au with oxygen or a halogen, the gap in r²SCAN was typically 30 to 50% narrower than HSE06's, which may itself be too wide.", "With spin–orbit coupling a gap in r²SCAN is usually too narrow, so it needn't be nearer the real one than the gap without."], "values": {"electron_frohlich_coupling": 4.61, "electron_polaron_binding_meV": 242, "electron_polaron_mass_m_e": null, "hole_frohlich_coupling": 3.27, "hole_polaron_binding_meV": 172, "hole_polaron_mass_m_e": 3.6, "mean_longitudinal_polar_phonon_meV": 51}, "structure": {"cell": {"a": 5.254, "c": 5.322}, "sites": [["Sr", "1a", 0, 0, 0], ["Pt", "1d", "1/3", "2/3", 0.5], ["W", "1f", "2/3", "1/3", 0.5], ["O", "6l", 0.3813, 0.0127, 0.2984]], "relaxed_in": "r²SCAN", "starting_structure": "a calculated one from the Alexandria database"}, "ground_state": {"method": "r²SCAN", "program": "dft", "energy_above_hull_meV_per_atom": 115, "magnetic_order": "none"}, "notes_on_the_results": {"notes": ["ε∞ is 4.79 and ε₀ is 13.7, and 1/ε∞ − 1/ε₀, as a mean over directions, is 0.141. The longitudinal polar modes that screen most lie between 16 and 87 meV. One mean stands for them only roughly.", "Electrons, at a point near k = (0.66, −0.33, 0.43): the conductivity mass is 3.2, and α uses ⟨√m⟩² = 3.1. Summed over the polar modes, α is 4.61, and with a mean phonon of 49 meV the length √(ħ/2mω) is 5.0 Å. The polaron is bound by 242 meV, and its mass is 11. By direction and band, the masses run from about 2.0 to 10 or more, so one mass stands for them only roughly. So heavy a carrier, with so short a length, may really be a small polaron, which this model doesn't describe. The band is no ellipsoid, and by a rough estimate its warping could change the polaron's mass by over a fifth. So the polaron's mass counts as no value.", "Holes, at a point near k = (0.66, −0.33, 0.03): the conductivity mass is 1.8, and α uses ⟨√m⟩² = 1.7. Summed over the polar modes, α is 3.27, and with a mean phonon of 50 meV the length √(ħ/2mω) is 6.7 Å. The polaron is bound by 172 meV, and its mass is 3.6.", "Each band within 0.12 eV of an edge is calculated out to 0.4 Å⁻¹ from it, and interpolated smoothly between the calculated directions. The conductivity mass is from the carriers' mean squared speed in those bands, by Boltzmann's weights. Their kT is set to two fifths of the phonons' energy, so that a parabolic band's current would be carried at that energy.", "For the coupling and the range of masses, a band is taken as a parabola in each direction, which understates α and the polaron's mass where it flattens further out. Where it doesn't reach the phonons' energy, the parabola is fitted where it comes nearest to that, and is rough. In the coupling, a split-off band counts by its Boltzmann factor at 300 K, or is left out if it's over 0.04 eV away and flat in some direction. A polaron's mass is the conductivity mass times the factor that Feynman's whole solution gives for the ellipsoid that best fits its band."]}, "run_times": {"this_property": ["r²SCAN DFPT Γ-point phonons, permittivity and Born charges with their ground state (9 atoms, 5×5×5 k-mesh, further k-points of its own for the field's response): 25 s on 16 vCPUs (Intel Xeon).", "r²SCAN single point with band energies, 3 runs (9 atoms, 81 k-points): from 5 s (bands at 1 k-point) to 24 s (bands at 197 k-points) on 4 vCPUs (Intel Xeon), summing to 52 s.", "Together these used 10 vCPU-minutes."]}}